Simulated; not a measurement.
{"material": "amorphous SiO₂/largely crystalline HfO₂ with an oxide layer of 50% Al and 50% Mg, at 3.6×10¹⁴ cations/cm²", "family": "thinner and thicker dipole layers between amorphous silica and largely crystalline hafnia", "design": {"dopant": "Mg", "codopant": "Al", "share": 50, "cations": 4}, "added_cations_1e14_per_cm2": {"Al": 1.81, "Mg": 1.81}, "method": "Learned potentials made this structure. NEP89 quenched the two films, and PET-MAD relaxed them, and then, with every mass set to 25 u, melted the middle of the stack at 5000 K, held it at 3200 K for 4.5 ps, cooled it to 1400 K in 9 ps and then to 100 K, and relaxed it. r²SCAN at 500 eV (PAW, Γ point, dipole correction) then relaxed it for up to 12 steps, towards 0.12 eV/Å. Atoms tagged 0 stayed where the potentials put them, and those tagged 2 moved as one body. The undoped stacks' and crystalline oxides' values were calculated beforehand in the DFT code, with the same PAW files. A threshold shift is the vacuum step of a blank, which is the same stack with a layer of HfO₂, less this stack's. The blank's layer has as many cations as this one. What HSE06 adds to the blank is taken from a blank with eight. No cell was tested for whether bonds still join the silica to the hafnia.", "check_against_measurements": "At this dose the method failed its check. With La, Al and Y, mean shifts from the blank were 0.165 V off, where predicting no shift gives 0.166, though the three came out in the measured order. From the stack with no layer, which wasn't the check's zero, they were 0.05 V off. The measured values were interpolated or scaled from other doses, and the other elements and quantities are unchecked at this one. Measured with Al alone, in other stacks: +40 mV for each 10¹⁴/cm² (Suarez-Segovia et al., IEEE Electron Device Letters), and +0.12 V for 0.56 nm of its oxide (Zheng et al., IEEE Transactions on Electron Devices, 2022). Measured with Mg alone, in other stacks: −0.2 V (Ritzenthaler et al., ICICDT 2015) and −0.5 V (Sato et al., VLSI Symposium 2008), both at unknown doses.", "limits": "There is no silicon channel, gate metal or fixed charge, and the layer was put at the interface by hand. The potentials have no explicit long-range electrostatics. PET-MAD's energies favour large dipoles more than r²SCAN's do, so it probably exaggerates differences between layers. The slab's free faces can set its gap. The melt's height is fixed by an assumed volume for each oxide, which the added thickness mostly repeats.", "note": "This is one small glass. Its step scatters from glass to glass by 0.6 to 1.2 V, depending on the layer, so only the mean of many is a prediction. A state's shares are as the DFT code divides it among the atoms, and another division would give other shares.", "zero_of_the_shifts": "The blank only adds HfO₂ to HfO₂, which should shift nothing, yet its vacuum step lies 0.21 ± 0.05 V from that of the stack with no layer, for an unknown cause. So the zero of these shifts is unsure by about that much, and those from the blank were mostly more negative than the measured ones. This layer's mean shift is negative from the blank and positive from the stack with no layer, so the calculation doesn't show which way it moves a threshold.", "threshold_shift_of_all_cells_V": {"mean": -0.054, "standard_error": 0.075, "cells": 126, "mean_from_the_stack_with_no_layer": 0.156}, "r2SCAN": {"vacuum_step_hafnia_less_silica_eV": 0.611, "slab_gap_eV": 2.043, "highest_filled_state_shares": {"Si": 0.01, "O": 0.95, "Hf": 0.02, "Mg": 0.0, "Al": 0.01}, "lowest_empty_state_shares": {"Si": 0.49, "O": 0.5, "Hf": 0.0, "Mg": 0.0, "Al": 0.0}, "threshold_shift_V": -2.418, "largest_force_left_eV_per_angstrom": 0.651, "dopants": {"Al": {"effective_coordination_number": 3.93, "oxygen_bond_angstrom": 1.769, "share_of_its_oxygens_on_Si": 0.25, "share_of_its_oxygens_on_Hf": 1.0}, "Mg": {"effective_coordination_number": 4.07, "oxygen_bond_angstrom": 2.035, "share_of_its_oxygens_on_Si": 0.33, "share_of_its_oxygens_on_Hf": 0.78}}, "Si_O_Si_bridges": 40, "oxygens_on_one_Si": 15, "O_O_bonds": 0}, "structure_from_the_learned_potentials": {"cell_angstrom": [10.5, 10.5, 27.0], "elements": "Si O O Si O O Si O O O O O O O O O O O Si Si O Si O O O O Si Si O O Si O O Si Si O Si O Si Si O O O O Si Si O O O O O O O Si Si O O O Si Si Si O O Si O O O Si O O O Si O Hf Hf O Hf O O O Hf O O Hf O O O O O O Hf Hf Hf O O O O Hf O Hf Hf O O Hf Hf O O Hf O Hf Hf O Hf O Hf O Hf O O O O O Hf O O Hf O O O Hf O O O O O O O O O O O Hf O Hf O O Mg Al Mg O O O Al", "tags": "110110010111001001101111011001000100010100000111100100100011011010001010111222122112212221121211222211121221122221121111221122121121211221221112111111111", "positions_angstrom": [[2.655, 9.706, 11.535], [3.04, 7.403, 8.974], [6.627, 9.704, 5.26], [10.462, 2.492, 12.37], [7.721, 7.166, 11.245], [6.718, 4.893, 7.454], [4.509, 2.993, 8.167], [5.895, 2.901, 9.006], [7.6, 8.615, 7.552], [1.405, 2.82, 13.136], [5.245, 6.21, 11.175], [5.369, 0.107, 13.868], [5.556, 5.339, 5.116], [1.045, 4.351, 5.777], [2.242, 9.587, 9.885], [8.348, 3.036, 8.117], [1.243, 9.675, 5.391], [7.274, 4.958, 9.919], [1.139, 6.117, 10.945], [0.204, 8.68, 6.167], [3.706, 8.445, 11.963], [6.474, 1.008, 14.665], [7.206, 2.214, 13.905], [0.682, 7.452, 10.1], [4.457, 6.346, 7.236], [3.349, 0.555, 11.845], [3.942, 6.813, 11.953], [7.862, 9.688, 6.337], [9.864, 2.401, 6.08], [0.723, 4.875, 10.039], [4.021, 10.445, 8.276], [7.293, 3.114, 5.669], [2.915, 6.08, 5.143], [1.101, 3.283, 9.794], [3.371, 5.82, 8.299], [4.822, 3.277, 6.587], [7.117, 3.914, 8.697], [10.097, 0.974, 12.809], [1.555, 5.878, 6.033], [6.639, 6.379, 10.394], [3.652, 4.265, 8.716], [3.831, 10.454, 5.156], [1.917, 5.953, 7.614], [3.85, 1.557, 8.366], [6.113, 4.17, 6.115], [0.064, 10.008, 13.28], [6.191, 7.346, 9.13], [0.566, 6.155, 12.438], [7.601, 10.472, 15.264], [1.891, 1.73, 6.009], [5.171, 9.845, 7.295], [2.501, 2.878, 10.366], [8.015, 0.734, 6.825], [0.844, 2.901, 6.513], [0.152, 6.139, 13.99], [9.223, 9.119, 5.659], [2.683, 10.059, 7.441], [0.941, 3.118, 8.127], [1.563, 8.315, 9.043], [6.187, 8.802, 8.534], [2.395, 0.167, 5.954], [2.744, 6.04, 11.205], [0.507, 7.464, 14.778], [8.362, 2.306, 6.646], [1.305, 9.428, 12.404], [4.749, 7.971, 5.237], [0.517, 7.113, 5.775], [4.431, 6.442, 5.622], [5.143, 9.755, 9.443], [0.293, 8.938, 7.774], [10.49, 2.508, 10.73], [5.069, 9.499, 5.696], [2.026, 9.867, 17.512], [5.69, 2.133, 17.745], [8.793, 2.307, 17.565], [3.604, 9.063, 20.064], [4.721, 7.315, 20.353], [6.086, 0.312, 21.825], [0.501, 10.215, 14.872], [3.602, 5.568, 20.064], [4.719, 0.314, 20.35], [9.408, 3.57, 12.908], [4.6, 0.435, 18.249], [7.385, 9.057, 21.454], [3.604, 2.066, 20.062], [4.289, 7.246, 18.203], [8.854, 5.561, 20.065], [6.13, 2.058, 19.867], [8.529, 0.308, 21.876], [8.842, 5.054, 16.279], [0.938, 8.611, 16.39], [2.136, 9.062, 21.458], [3.416, 5.472, 17.601], [3.28, 3.815, 21.877], [4.164, 6.504, 13.517], [7.188, 7.411, 17.423], [8.529, 3.806, 21.874], [4.719, 3.816, 20.35], [8.534, 7.309, 21.882], [7.381, 2.057, 21.451], [8.079, 7.546, 13.134], [9.026, 5.975, 13.898], [3.828, 4.948, 15.72], [2.133, 2.064, 21.453], [4.782, 8.829, 14.449], [0.837, 3.814, 21.826], [8.856, 9.057, 20.064], [2.304, 3.578, 14.884], [6.526, 4.883, 14.249], [9.973, 7.309, 20.356], [9.969, 3.809, 20.351], [0.884, 9.052, 19.873], [7.384, 5.558, 21.454], [1.752, 6.743, 17.186], [7.604, 9.404, 16.941], [3.285, 7.316, 21.884], [0.265, 5.326, 17.124], [9.545, 9.057, 16.847], [5.627, 1.782, 15.858], [6.453, 7.888, 14.031], [6.132, 9.055, 19.869], [6.092, 7.309, 21.827], [3.872, 9.136, 17.5], [0.776, 4.938, 14.948], [6.087, 3.812, 21.825], [2.133, 5.564, 21.457], [9.907, 3.844, 18.313], [0.88, 2.058, 19.869], [7.2, 3.597, 17.74], [8.206, 3.864, 14.447], [6.132, 5.559, 19.869], [3.135, 8.629, 15.607], [0.882, 5.558, 19.871], [1.901, 4.081, 17.391], [10.435, 1.112, 17.612], [3.28, 0.315, 21.875], [8.853, 2.056, 20.061], [4.53, 3.79, 18.234], [0.842, 7.308, 21.832], [0.838, 0.314, 21.826], [9.4, 2.4, 15.644], [7.897, 5.737, 17.943], [9.713, 6.692, 18.163], [9.97, 0.308, 20.351], [7.462, 0.787, 17.853], [3.844, 3.609, 13.559], [1.68, 2.061, 17.992], [4.82, 4.964, 14.203], [3.132, 2.421, 12.079], [1.826, 1.96, 15.895], [5.52, 9.202, 16.289], [9.317, 9.016, 13.106], [0.233, 1.182, 15.826]]}, "structure_after_r2SCAN": {"cell_angstrom": [10.5, 10.5, 27.0], "elements": "Si O O Si O O Si O O O O O O O O O O O Si Si O Si O O O O Si Si O O Si O O Si Si O Si O Si Si O O O O Si Si O O O O O O O Si Si O O O Si Si Si O O Si O O O Si O O O Si O Hf Hf O Hf O O O Hf O O Hf O O O O O O Hf Hf Hf O O O O Hf O Hf Hf O O Hf Hf O O Hf O Hf Hf O Hf O Hf O Hf O O O O O Hf O O Hf O O O Hf O O O O O O O O O O O Hf O Hf O O Mg Al Mg O O O Al", "tags": "110110010111001001101111011001000100010100000111100100100011011010001010111222122112212221121211222211121221122221121111221122121121211221221112111111111", "positions_angstrom": [[2.283, 9.459, 11.549], [2.962, 7.368, 9.01], [6.627, 9.704, 5.26], [10.028, 2.156, 12.102], [6.95, 6.978, 11.751], [6.718, 4.893, 7.454], [4.509, 2.993, 8.167], [5.907, 2.875, 8.966], [7.6, 8.615, 7.552], [0.871, 2.602, 12.94], [4.758, 6.013, 10.712], [4.89, -0.509, 13.593], [5.556, 5.339, 5.116], [1.045, 4.351, 5.777], [1.962, 9.457, 9.903], [8.348, 3.036, 8.117], [1.243, 9.675, 5.391], [7.17, 4.956, 9.944], [0.757, 5.934, 10.835], [0.204, 8.68, 6.167], [3.366, 8.202, 11.897], [5.859, 0.565, 14.365], [6.525, 1.783, 13.56], [0.452, 7.258, 9.916], [4.457, 6.346, 7.236], [2.844, 0.34, 11.938], [3.607, 6.579, 11.743], [7.862, 9.688, 6.337], [9.864, 2.401, 6.08], [0.294, 4.677, 9.986], [4.021, 10.445, 8.276], [7.293, 3.114, 5.669], [2.915, 6.08, 5.143], [0.892, 3.162, 9.764], [3.371, 5.82, 8.299], [4.822, 3.277, 6.587], [7.117, 3.914, 8.697], [9.806, 0.606, 12.486], [1.555, 5.878, 6.033], [6.351, 6.273, 10.466], [3.652, 4.265, 8.716], [3.831, 10.454, 5.156], [1.917, 5.953, 7.614], [3.85, 1.557, 8.366], [6.113, 4.17, 6.115], [-0.417, 9.618, 12.993], [6.306, 7.374, 9.227], [0.1, 5.944, 12.29], [7.036, 10.177, 15.071], [1.891, 1.73, 6.009], [5.171, 9.845, 7.295], [2.31, 2.874, 10.351], [8.015, 0.734, 6.825], [0.844, 2.901, 6.513], [-0.547, 5.632, 13.711], [9.223, 9.119, 5.659], [2.683, 10.059, 7.441], [0.941, 3.118, 8.127], [1.425, 8.198, 9.023], [6.201, 8.79, 8.576], [2.395, 0.167, 5.954], [2.333, 5.817, 11.16], [-0.677, 7.039, 14.491], [8.362, 2.306, 6.646], [0.908, 8.991, 12.295], [4.749, 7.971, 5.237], [0.517, 7.113, 5.775], [4.431, 6.442, 5.622], [5.069, 9.713, 9.438], [0.293, 8.938, 7.774], [10.277, 2.202, 10.482], [5.069, 9.499, 5.696], [1.209, 9.435, 17.201], [4.893, 1.592, 17.413], [7.989, 1.715, 17.221], [2.715, 8.512, 19.745], [3.833, 6.764, 20.034], [5.198, -0.239, 21.507], [-0.186, 9.745, 14.62], [2.714, 5.017, 19.746], [3.83, -0.238, 20.032], [8.798, 3.051, 12.528], [3.643, 0.007, 17.94], [6.496, 8.506, 21.135], [2.715, 1.514, 19.744], [3.456, 6.756, 17.914], [7.966, 5.01, 19.746], [5.242, 1.506, 19.548], [7.64, -0.244, 21.557], [8.12, 4.637, 15.948], [0.117, 8.14, 16.14], [1.248, 8.511, 21.139], [2.592, 4.988, 17.402], [2.391, 3.264, 21.558], [3.997, 6.22, 13.279], [6.346, 6.865, 17.244], [7.64, 3.255, 21.556], [3.83, 3.265, 20.032], [7.645, 6.758, 21.563], [6.493, 1.506, 21.133], [7.742, 7.333, 13.52], [8.377, 5.391, 13.441], [3.14, 4.708, 15.532], [1.245, 1.513, 21.134], [4.271, 8.299, 14.323], [-0.051, 3.263, 21.508], [7.967, 8.506, 19.745], [1.669, 3.193, 14.774], [5.916, 4.413, 14.226], [9.084, 6.758, 20.037], [9.08, 3.258, 20.033], [-0.004, 8.501, 19.555], [6.496, 5.007, 21.135], [0.902, 6.31, 16.88], [6.791, 8.824, 16.598], [2.397, 6.765, 21.565], [-0.552, 4.817, 16.894], [8.753, 8.502, 16.555], [4.894, 1.291, 15.504], [6.216, 7.639, 14.663], [5.244, 8.504, 19.551], [5.203, 6.758, 21.508], [3.055, 8.65, 17.232], [0.142, 4.563, 14.71], [5.199, 3.261, 21.506], [1.245, 5.013, 21.138], [9.025, 3.311, 17.993], [-0.008, 1.506, 19.55], [6.414, 3.035, 17.376], [7.593, 3.406, 14.113], [5.243, 5.008, 19.55], [2.506, 8.133, 15.294], [-0.007, 5.007, 19.552], [1.13, 3.599, 16.998], [9.65, 0.588, 17.216], [2.391, -0.236, 21.557], [7.965, 1.505, 19.742], [3.696, 3.246, 17.906], [-0.046, 6.757, 21.513], [-0.05, -0.237, 21.508], [8.716, 2.017, 15.313], [7.077, 5.172, 17.635], [8.87, 6.172, 17.904], [9.081, -0.243, 20.033], [6.631, 0.224, 17.588], [3.273, 3.299, 13.506], [1.037, 1.156, 17.712], [4.246, 4.609, 14.13], [2.708, 2.196, 12.038], [1.141, 1.466, 15.578], [4.737, 8.907, 16.183], [8.782, 8.761, 12.681], [-0.484, 0.774, 15.469]]}, "run_times": ["melt and quench of 2 cells with the learned potential PET-MAD, 64 runs (153 atoms): 1,910 to 5,342 s each on 4 vCPUs (AMD EPYC, Intel Xeon).", "r²SCAN relaxation, 128 runs (153 atoms): 105 to 599 s each on 16 vCPUs (AMD EPYC, Intel Xeon).", "HSE06 single point, 3 runs (153 atoms): 315 to 392 s each on 16 vCPUs (AMD EPYC)."]}